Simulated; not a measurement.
{"series": "dissociative adsorption, as the face changes (reaction: SiH₃Cl(g) → SiH₂Cl* + H*; crystal: Ge; cover of the other sites: none)", "what_changes": "the face", "about": "These values are gathered from the members' own records, and the series may have further members that aren't given here. A pair of members is compared in the methods that have both. The methods disagree on it if two put it in opposite orders, each by more than any stated margin, and it's otherwise too close to tell if one is within that margin. Signs are counted likewise. A percentage is null where the mean size is within the margin. Agreement between methods doesn't show that they're right.", "quantities": [{"quantity": "the barrier from the lowest earlier minimum on the surface to the saddle, in eV", "methods_and_checks": ["Plane-wave PAW DFT on slabs in the DFT code, with no zero-point terms. A learned potential proposed the structures, r²SCAN+rVV10 converged them, and any other method is a single point on those. This sort of step missed our check against measurements. Against 3 measured activation energies of hydrides' and HCl's sticking on Si(001) and Ge(001), with zero-point terms added and the lowest of our mechanisms for each, r²SCAN+rVV10 was off by 0.33 eV on average (98% of their mean size), and too low in each. On the same structures the error was 0.26 eV (77%) in HSE06-D3(BJ), 0.21 eV (62%) in rev-vdW-DF2, 0.19 eV (57%) in RPBE. An apparent activation energy of sticking is only a rough measure of the saddle's energy from the gas. RPBE has no dispersion term, so can put a state that dispersion binds, as it does a large adsorbed molecule, far too high. The methods' agreement is therefore also counted without it."], "members": [{"member": "(001)-2×1, at the two atoms of one dimer (bare Ge and bare Ge)", "r²SCAN+rVV10": 0.41, "HSE06-D3(BJ)": 0.47, "rev-vdW-DF2": 0.54, "RPBE": 0.57}, {"member": "(111)-2×2 with adatoms, at an adatom and the nearest rest atom (bare Ge and bare Ge)", "r²SCAN+rVV10": 0.67, "HSE06-D3(BJ)": 0.69, "rev-vdW-DF2": 0.72, "RPBE": 0.78}], "agreement": {"margin": 0.03, "all methods but RPBE": {"on_each_member's_sign": {"agree": 2, "disagree": 0}, "on_each_pair's_order": {"agree": 1, "disagree": 0}}, "all methods": {"on_each_member's_sign": {"agree": 2, "disagree": 0}, "on_each_pair's_order": {"agree": 1, "disagree": 0}}, "HSE06-D3(BJ) against r²SCAN+rVV10": {"on_each_member's_sign": {"agree": 2, "disagree": 0}, "on_each_pair's_order": {"agree": 1, "disagree": 0}, "mean_difference": 0.04, "mean_absolute_difference_as_percent_of_the_mean_size": 7.4, "mean_absolute_difference_in_changes_between_members_as_percent_of_their_mean_size": 15.4}, "rev-vdW-DF2 against r²SCAN+rVV10": {"on_each_member's_sign": {"agree": 2, "disagree": 0}, "on_each_pair's_order": {"agree": 1, "disagree": 0}, "mean_difference": 0.09, "mean_absolute_difference_as_percent_of_the_mean_size": 16.7, "mean_absolute_difference_in_changes_between_members_as_percent_of_their_mean_size": 30.8}, "RPBE against r²SCAN+rVV10": {"on_each_member's_sign": {"agree": 2, "disagree": 0}, "on_each_pair's_order": {"agree": 1, "disagree": 0}, "mean_difference": 0.135, "mean_absolute_difference_as_percent_of_the_mean_size": 25.0, "mean_absolute_difference_in_changes_between_members_as_percent_of_their_mean_size": 19.2}}}, {"quantity": "the largest rise on the whole way from the reactants to the products, any desorption included, in eV", "methods_and_checks": ["Plane-wave PAW DFT on slabs in the DFT code, with no zero-point terms. A learned potential proposed the structures, r²SCAN+rVV10 converged them, and any other method is a single point on those. This sort of step missed our check against measurements. Against 3 measured activation energies of hydrides' and HCl's sticking on Si(001) and Ge(001), with zero-point terms added and the lowest of our mechanisms for each, r²SCAN+rVV10 was off by 0.33 eV on average (98% of their mean size), and too low in each. On the same structures the error was 0.26 eV (77%) in HSE06-D3(BJ), 0.21 eV (62%) in rev-vdW-DF2, 0.19 eV (57%) in RPBE. An apparent activation energy of sticking is only a rough measure of the saddle's energy from the gas. RPBE has no dispersion term, so can put a state that dispersion binds, as it does a large adsorbed molecule, far too high. The methods' agreement is therefore also counted without it."], "members": [{"member": "(001)-2×1, at the two atoms of one dimer (bare Ge and bare Ge)", "r²SCAN+rVV10": 0.41, "HSE06-D3(BJ)": 0.47, "rev-vdW-DF2": 0.54, "RPBE": 0.64}, {"member": "(111)-2×2 with adatoms, at an adatom and the nearest rest atom (bare Ge and bare Ge)", "r²SCAN+rVV10": 0.67, "HSE06-D3(BJ)": 0.69, "rev-vdW-DF2": 0.72, "RPBE": 0.97}], "agreement": {"margin": 0.03, "all methods but RPBE": {"on_each_member's_sign": {"agree": 2, "disagree": 0}, "on_each_pair's_order": {"agree": 1, "disagree": 0}}, "all methods": {"on_each_member's_sign": {"agree": 2, "disagree": 0}, "on_each_pair's_order": {"agree": 1, "disagree": 0}}, "HSE06-D3(BJ) against r²SCAN+rVV10": {"on_each_member's_sign": {"agree": 2, "disagree": 0}, "on_each_pair's_order": {"agree": 1, "disagree": 0}, "mean_difference": 0.04, "mean_absolute_difference_as_percent_of_the_mean_size": 7.4, "mean_absolute_difference_in_changes_between_members_as_percent_of_their_mean_size": 15.4}, "rev-vdW-DF2 against r²SCAN+rVV10": {"on_each_member's_sign": {"agree": 2, "disagree": 0}, "on_each_pair's_order": {"agree": 1, "disagree": 0}, "mean_difference": 0.09, "mean_absolute_difference_as_percent_of_the_mean_size": 16.7, "mean_absolute_difference_in_changes_between_members_as_percent_of_their_mean_size": 30.8}, "RPBE against r²SCAN+rVV10": {"on_each_member's_sign": {"agree": 2, "disagree": 0}, "on_each_pair's_order": {"agree": 1, "disagree": 0}, "mean_difference": 0.265, "mean_absolute_difference_as_percent_of_the_mean_size": 49.1, "mean_absolute_difference_in_changes_between_members_as_percent_of_their_mean_size": 26.9}}}, {"quantity": "the saddle's energy from the gas, in eV", "methods_and_checks": ["Plane-wave PAW DFT on slabs in the DFT code, with no zero-point terms. A learned potential proposed the structures, r²SCAN+rVV10 converged them, and any other method is a single point on those. This sort of step missed our check against measurements. Against 3 measured activation energies of hydrides' and HCl's sticking on Si(001) and Ge(001), with zero-point terms added and the lowest of our mechanisms for each, r²SCAN+rVV10 was off by 0.33 eV on average (98% of their mean size), and too low in each. On the same structures the error was 0.26 eV (77%) in HSE06-D3(BJ), 0.21 eV (62%) in rev-vdW-DF2, 0.19 eV (57%) in RPBE. An apparent activation energy of sticking is only a rough measure of the saddle's energy from the gas. RPBE has no dispersion term, so can put a state that dispersion binds, as it does a large adsorbed molecule, far too high. The methods' agreement is therefore also counted without it."], "members": [{"member": "(001)-2×1, at the two atoms of one dimer (bare Ge and bare Ge)", "r²SCAN+rVV10": 0.04, "HSE06-D3(BJ)": 0.01, "rev-vdW-DF2": 0.24, "RPBE": 0.64}, {"member": "(111)-2×2 with adatoms, at an adatom and the nearest rest atom (bare Ge and bare Ge)", "r²SCAN+rVV10": 0.33, "HSE06-D3(BJ)": 0.22, "rev-vdW-DF2": 0.41, "RPBE": 0.97}], "agreement": {"margin": 0.03, "all methods but RPBE": {"on_each_member's_sign": {"agree": 1, "disagree": 0, "too_close_to_tell": 1}, "on_each_pair's_order": {"agree": 1, "disagree": 0}}, "all methods": {"on_each_member's_sign": {"agree": 1, "disagree": 0, "too_close_to_tell": 1}, "on_each_pair's_order": {"agree": 1, "disagree": 0}}, "HSE06-D3(BJ) against r²SCAN+rVV10": {"on_each_member's_sign": {"agree": 1, "disagree": 0, "too_close_to_tell": 1}, "on_each_pair's_order": {"agree": 1, "disagree": 0}, "mean_difference": -0.07, "mean_absolute_difference_as_percent_of_the_mean_size": 37.8, "mean_absolute_difference_in_changes_between_members_as_percent_of_their_mean_size": 27.6}, "rev-vdW-DF2 against r²SCAN+rVV10": {"on_each_member's_sign": {"agree": 2, "disagree": 0}, "on_each_pair's_order": {"agree": 1, "disagree": 0}, "mean_difference": 0.14, "mean_absolute_difference_as_percent_of_the_mean_size": 75.7, "mean_absolute_difference_in_changes_between_members_as_percent_of_their_mean_size": 41.4}, "RPBE against r²SCAN+rVV10": {"on_each_member's_sign": {"agree": 2, "disagree": 0}, "on_each_pair's_order": {"agree": 1, "disagree": 0}, "mean_difference": 0.62, "mean_absolute_difference_as_percent_of_the_mean_size": 335.1, "mean_absolute_difference_in_changes_between_members_as_percent_of_their_mean_size": 13.8}}}, {"quantity": "the adsorption energy, in eV", "methods_and_checks": ["Plane-wave PAW DFT on slabs in the DFT code, with no zero-point terms. A learned potential proposed the structures, r²SCAN+rVV10 converged them, and any other method is a single point on those. This sort of step missed our check against measurements. Against 3 measured activation energies of hydrides' and HCl's sticking on Si(001) and Ge(001), with zero-point terms added and the lowest of our mechanisms for each, r²SCAN+rVV10 was off by 0.33 eV on average (98% of their mean size), and too low in each. On the same structures the error was 0.26 eV (77%) in HSE06-D3(BJ), 0.21 eV (62%) in rev-vdW-DF2, 0.19 eV (57%) in RPBE. An apparent activation energy of sticking is only a rough measure of the saddle's energy from the gas. RPBE has no dispersion term, so can put a state that dispersion binds, as it does a large adsorbed molecule, far too high. The methods' agreement is therefore also counted without it."], "members": [{"member": "(001)-2×1, at the two atoms of one dimer (bare Ge and bare Ge)", "r²SCAN+rVV10": -0.37, "HSE06-D3(BJ)": -0.46, "rev-vdW-DF2": -0.29, "RPBE": 0.07}, {"member": "(111)-2×2 with adatoms, at an adatom and the nearest rest atom (bare Ge and bare Ge)", "r²SCAN+rVV10": -0.34, "HSE06-D3(BJ)": -0.47, "rev-vdW-DF2": -0.31, "RPBE": 0.19}], "agreement": {"margin": 0.03, "all methods but RPBE": {"on_each_member's_sign": {"agree": 2, "disagree": 0}, "on_each_pair's_order": {"agree": 0, "disagree": 0, "too_close_to_tell": 1}}, "all methods": {"on_each_member's_sign": {"agree": 0, "disagree": 2}, "on_each_pair's_order": {"agree": 0, "disagree": 0, "too_close_to_tell": 1}}, "HSE06-D3(BJ) against r²SCAN+rVV10": {"on_each_member's_sign": {"agree": 2, "disagree": 0}, "on_each_pair's_order": {"agree": 0, "disagree": 0, "too_close_to_tell": 1}, "mean_difference": -0.11, "mean_absolute_difference_as_percent_of_the_mean_size": 31.0, "mean_absolute_difference_in_changes_between_members_as_percent_of_their_mean_size": null}, "rev-vdW-DF2 against r²SCAN+rVV10": {"on_each_member's_sign": {"agree": 2, "disagree": 0}, "on_each_pair's_order": {"agree": 0, "disagree": 0, "too_close_to_tell": 1}, "mean_difference": 0.055, "mean_absolute_difference_as_percent_of_the_mean_size": 15.5, "mean_absolute_difference_in_changes_between_members_as_percent_of_their_mean_size": null}, "RPBE against r²SCAN+rVV10": {"on_each_member's_sign": {"agree": 0, "disagree": 2}, "on_each_pair's_order": {"agree": 0, "disagree": 0, "too_close_to_tell": 1}, "mean_difference": 0.485, "mean_absolute_difference_as_percent_of_the_mean_size": 136.6, "mean_absolute_difference_in_changes_between_members_as_percent_of_their_mean_size": null}}}, {"quantity": "the reaction energy, in eV", "methods_and_checks": ["Plane-wave PAW DFT on slabs in the DFT code, with no zero-point terms. A learned potential proposed the structures, r²SCAN+rVV10 converged them, and any other method is a single point on those. This sort of step missed our check against measurements. Against 3 measured activation energies of hydrides' and HCl's sticking on Si(001) and Ge(001), with zero-point terms added and the lowest of our mechanisms for each, r²SCAN+rVV10 was off by 0.33 eV on average (98% of their mean size), and too low in each. On the same structures the error was 0.26 eV (77%) in HSE06-D3(BJ), 0.21 eV (62%) in rev-vdW-DF2, 0.19 eV (57%) in RPBE. An apparent activation energy of sticking is only a rough measure of the saddle's energy from the gas. RPBE has no dispersion term, so can put a state that dispersion binds, as it does a large adsorbed molecule, far too high. The methods' agreement is therefore also counted without it."], "members": [{"member": "(001)-2×1, at the two atoms of one dimer (bare Ge and bare Ge)", "r²SCAN+rVV10": -1.64, "HSE06-D3(BJ)": -1.73, "rev-vdW-DF2": -1.27, "RPBE": -0.81}, {"member": "(111)-2×2 with adatoms, at an adatom and the nearest rest atom (bare Ge and bare Ge)", "r²SCAN+rVV10": -0.98, "HSE06-D3(BJ)": -1.22, "rev-vdW-DF2": -0.65, "RPBE": -0.2}], "agreement": {"margin": 0.03, "all methods but RPBE": {"on_each_member's_sign": {"agree": 2, "disagree": 0}, "on_each_pair's_order": {"agree": 1, "disagree": 0}}, "all methods": {"on_each_member's_sign": {"agree": 2, "disagree": 0}, "on_each_pair's_order": {"agree": 1, "disagree": 0}}, "HSE06-D3(BJ) against r²SCAN+rVV10": {"on_each_member's_sign": {"agree": 2, "disagree": 0}, "on_each_pair's_order": {"agree": 1, "disagree": 0}, "mean_difference": -0.165, "mean_absolute_difference_as_percent_of_the_mean_size": 12.6, "mean_absolute_difference_in_changes_between_members_as_percent_of_their_mean_size": 22.7}, "rev-vdW-DF2 against r²SCAN+rVV10": {"on_each_member's_sign": {"agree": 2, "disagree": 0}, "on_each_pair's_order": {"agree": 1, "disagree": 0}, "mean_difference": 0.35, "mean_absolute_difference_as_percent_of_the_mean_size": 26.7, "mean_absolute_difference_in_changes_between_members_as_percent_of_their_mean_size": 6.1}, "RPBE against r²SCAN+rVV10": {"on_each_member's_sign": {"agree": 2, "disagree": 0}, "on_each_pair's_order": {"agree": 1, "disagree": 0}, "mean_difference": 0.805, "mean_absolute_difference_as_percent_of_the_mean_size": 61.5, "mean_absolute_difference_in_changes_between_members_as_percent_of_their_mean_size": 7.6}}}]}